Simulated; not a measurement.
{"formula": "Ca3CrN4", "space_group": "Pbca", "property": "relaxed structure and formation energy", "method": {"name": "r²SCAN", "program": "dft", "known_error": "On compounds other than oxides and halides in our tests, it missed measured formation enthalpies by 0.06 eV per atom and volumes by 1.6% on average. Its competing phases and elements may have used any of our builds. Put on one zero, their energies agreed within 0.13 meV per atom in nine of ten, but about one magnetic run in fifty ended in another state."}, "notes": ["A learned potential took the relaxation's first steps, and DFT finished it. No distortion of lower symmetry was looked for, except any that an order of spins or orbitals brings, so the crystal may be unstable against one.", "The hull is built from a list of measured and predicted phases of these elements, in the same method. Most of those were relaxed by a learned potential and then loosely by DFT, which in a few left the potential's cell as it was.", "In our tests the cohesive energies of 22 transition metals missed by 0.4 eV per atom on average, and a compound carries its elements' errors in proportion.", "A label such as Ca1 counts that element's sites, in the structure's order.", "The formation energy is relative to fcc Ca, antiferromagnetic bcc Cr and N₂ molecules.", "The gap in r²SCAN is typically 20 to 30% too narrow, by our tests."], "structure": {"cell": {"a": 8.981, "b": 10.711, "c": 9.741}, "sites": [["Ca", "8c", 0.0259, 0.1042, 0.1275], ["Ca", "8c", 0.132, 0.6424, 0.0255], ["Ca", "8c", 0.1962, 0.1146, 0.7105], ["Cr", "8c", 0.1915, 0.1119, 0.3991], ["N", "8c", 0.0592, 0.0054, 0.3415], ["N", "8c", 0.1117, 0.2246, 0.5004], ["N", "8c", 0.1859, 0.5305, 0.5042], ["N", "8c", 0.2137, 0.6775, 0.2628]], "relaxed_in": "r²SCAN", "before_relaxation": {"source": "a guess, made by putting other elements into another crystal's structure, and relaxing or resizing it with learned potentials", "space_group": "Pbca", "cell": {"a": 9.08, "b": 10.771, "c": 9.789}, "sites": [["Ca", "8c", 0.0256, 0.1038, 0.1268], ["Ca", "8c", 0.1302, 0.6409, 0.026], ["Ca", "8c", 0.1973, 0.1153, 0.7103], ["Cr", "8c", 0.1922, 0.1125, 0.399], ["N", "8c", 0.0605, 0.0062, 0.3414], ["N", "8c", 0.1122, 0.225, 0.5002], ["N", "8c", 0.1867, 0.5311, 0.5048], ["N", "8c", 0.2127, 0.6776, 0.263]]}}, "values": {"formation_energy_eV_per_atom": -1.176, "energy_above_hull_meV_per_atom": 0, "cohesive_energy_eV_per_atom": 4.79, "band_gap_eV": 1.89, "gap_is_direct": true, "least_direct_gap_eV": 1.89, "density_g_per_cm3": 3.24, "volume_Å3_per_atom": 14.64, "magnetic_order": "none", "dimensions_of_bonding": 3, "is_polar": false, "nearest_neighbours_Å": {"Cr–N": 1.72, "Ca–N": 2.34}, "neighbours": {"Ca1": "6 N at 2.34 to 2.80 Å", "Ca2": "6 N at 2.37 to 2.72 Å [1 more N at 3.29 Å]", "Ca3": "7 N at 2.42 to 3.26 Å and 2 Cr at 3.03 and 3.21 Å [1 more N at 3.39 Å]", "Cr": "4 N (1 at 1.72, 1 at 1.73 and 2 at 1.74 Å) [CrN₄ tetrahedron]", "N1": "1 Cr at 1.74 Å and 5 Ca at 2.36 to 2.85 Å", "N2 and N4": "1 Cr at 1.72 to 1.73 Å and 4 Ca at 2.34 to 2.80 Å", "N3": "1 Cr at 1.74 Å and 5 Ca (4 at 2.36 to 2.48 and 1 at 3.26 Å)"}, "shortest_distances_of_other_pairs_Å": {"Ca–Cr": 3.01, "Ca–Ca": 3.25}, "lowest_mixture_of_other_formulas": [{"formula": "Ca2CrN3", "space_group": "P-1", "share_of_atoms": 0.562, "formation_energy_eV_per_atom": -1.155}, {"formula": "Ca5CrN5", "space_group": "Pbcm", "share_of_atoms": 0.344, "formation_energy_eV_per_atom": -1.091, "structure_is_by_analogy": true}, {"formula": "CaN2", "space_group": "I4/mmm", "share_of_atoms": 0.094, "formation_energy_eV_per_atom": -0.648, "structure_is_from": "the Materials Project"}], "energy_above_that_mixture_meV_per_atom": -91}, "notes_on_the_results": {"notes": ["Through its 6 N, Ca1 shares faces with 3 Ca, edges with 3 Ca and 2 Cr, and corners with 8 Ca (Ca–N–Ca 93 to 164°) and 2 Cr. Through its 6 N, Ca2 shares faces with 2 Ca, edges with 5 Ca and 2 Cr, and corners with 6 Ca (Ca–N–Ca 93 to 170°) and 2 Cr. Through its 7 N, Ca3 shares faces with 3 Ca and 1 Cr, edges with 4 Ca and 1 Cr, and corners with 10 Ca and 2 Cr. Through its 4 N, Cr shares a face with 1 Ca, edges with 5 Ca, and corners with 6 Ca.", "Learned potentials relaxed some other structures of this formula and put them higher, and DFT didn't calculate them. The nearest is in space group Pnma, and is estimated to lie about 65 meV per atom higher.", "The relaxed crystal is itself among the listed phases, one built by analogy with a form of Sr₃CrN₄.", "No moments survive from a start with parallel spins.", "The band gap is direct, at Γ."]}, "run_times": {"relaxation_and_ground_state": ["The learned potential PET-OMat, first guess at the structure, which DFT may not use (64 atoms): 13 s on 4 vCPUs (AMD EPYC).", "r²SCAN single point, 2 runs (64 atoms): 41 s (3×3×3 k-mesh, spin-polarised) and 41 s (54 k-points) on 16 vCPUs (Intel Xeon).", "r²SCAN relaxation (64 atoms, 3×3×3 k-mesh, 5 steps): 38 s on 16 vCPUs (Intel Xeon).", "r²SCAN single point with band energies, 2 runs (64 atoms, 3×3×3 k-mesh): 17 s (bands at 4 k-points) and 81 s (bands at 47 k-points) on 16 vCPUs (Intel Xeon).", "Together these used 59 vCPU-minutes."]}}